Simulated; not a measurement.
{"material": "amorphous Si₀.₉Ti₀.₁O₁.₂₂N₀.₅₂ on 4H-SiC", "family": "amorphous insulators on GaN and silicon carbide", "design": {"channel": "4H-SiC", "host": "Si", "guest": "Ti", "share": 0.1, "nitrogen": 0.3}, "what": "one periodic stack of amorphous Si₀.₉Ti₀.₁O₁.₂₂N₀.₅₂ and 4H-SiC(0001), with two interfaces", "formula": "Ti4C120H24N24O56Si156", "method": "Quenched from the melt with the learned potential PET-MAD, and partly relaxed in r²SCAN with the channel's inner planes held. The barriers use this stack's line-up, HSE06 edges for the channel, and dielectric-dependent PBE0 edges for the vibrating glass. The channel is two mirrored halves, whose backs are capped with hydrogen and face each other across a gap.", "check_against_measurements": {"summary": "Barriers for holes were compared with 18 photoemission values from three groups, mostly of simple oxides on GaN. A change of insulator within one group's values was 0.63 eV off, against 1.03 eV for predicting no change, but among the metal oxides alone it was hardly better than predicting no change. Barriers for electrons failed the same check (1.6 eV off, no better than no change), and oxynitrides, the interface's own dipole and the other properties are unchecked.", "properties": {"barrier for holes": {"bar": "missed, with an error in a change of 0.63 eV, where 0.5 was allowed and predicting no change gives 1.03", "least_change_taken_as_resolved": "0.65 eV"}}, "failed": {"barrier for electrons": "an error in a change of 1.63 eV, against a bar of 0.50 and 1.60 for predicting no change"}}, "known_limit": "Against 12 measured cases on GaN and SiC, ten of this method's conduction edges were within about 0.8 eV, as often high as low. MgO's was about 3 eV too low, and that of an oxide of Al and Ti 1.5 eV too high. So a change in the barrier for electrons between insulators was no better than predicting none.", "caveats": ["By our own rule, a cell is partly crystallised if its cations' strongest Bragg peak is over half a perfect crystal's. Glassy ones have 0.15 to 0.4 of it, and some lie between.", "The hybrid's gaps of these glasses can miss those of real films by about 2 eV either way. Silica's is 9.9 eV against a measured 8.9 (Afanas'ev and Stesmans, 2000), and MgO's barriers on GaN are 2.3 eV for holes and 0.1 for electrons, against a measured 1.2 and 2.8 (Supardan and colleagues, 2019)."], "against_photoemission": "This very pair wasn't compared. In the check's SiO₂ on 4H-SiC, the insulator's conduction edge over the channel's valence edge is 0.13 eV above one group's measured value, and the barrier for holes is 0.88 eV above one group's measured value. Nitrogen moves the valence edge, and this design may miss by another amount.", "quench_ps": 13.8, "partly_crystallised": false, "strongest_bragg_peak_of_the_cations": 0.247, "barriers_ev": {"electrons": 2.138, "holes": 1.06}, "r2scan_gap_at_one_k_point_ev": 1.153, "largest_force_left_ev_angstrom": 0.111, "structure_from_learned_potential": {"lattice_angstrom": [[9.228, 5.328, 0.0], [-9.228, 5.328, 0.0], [0.0, 0.0, 45.002]], "sites_fractional": [["Si", 0.9969, 0.5042, 0.6114], ["Si", 0.1699, 0.8451, 0.6107], ["Si", 0.9982, 0.004, 0.6062], ["Si", 0.1677, 0.3459, 0.6075], ["Si", 0.348, 0.6685, 0.6118], ["Si", 0.324, 0.1771, 0.6091], ["Si", 0.5036, 0.504, 0.6087], ["Si", 0.6686, 0.8455, 0.6078], ["Si", 0.4962, 0.9995, 0.6063], ["Si", 0.6516, 0.3269, 0.6079], ["Si", 0.8352, 0.6674, 0.6092], ["Si", 0.8392, 0.1759, 0.6069], ["C", 0.1718, 0.6727, 0.5997], ["C", 0.3324, 0.0102, 0.5955], ["C", 0.1614, 0.1736, 0.5937], ["C", 0.3385, 0.505, 0.5945], ["C", 0.4996, 0.8351, 0.5932], ["C", 0.4938, 0.3364, 0.5935], ["C", 0.6706, 0.6749, 0.5964], ["C", 0.8348, 0.0076, 0.5932], ["C", 0.6673, 0.1681, 0.5954], ["C", 0.8279, 0.4975, 0.5958], ["C", 0.0009, 0.8358, 0.5952], ["C", 0.0006, 0.3435, 0.5945], ["Si", 0.1681, 0.6679, 0.5547], ["Si", 0.3326, 0.0018, 0.5532], ["Si", 0.1662, 0.1681, 0.5523], ["Si", 0.3346, 0.5013, 0.5529], ["Si", 0.4993, 0.8324, 0.5523], ["Si", 0.4984, 0.3337, 0.5524], ["Si", 0.6673, 0.668, 0.5535], ["Si", 0.8334, 0.0013, 0.5519], ["Si", 0.6672, 0.167, 0.5527], ["Si", 0.8324, 0.4993, 0.5534], ["Si", 0.0003, 0.8333, 0.553], ["Si", 0.0001, 0.3354, 0.5526], ["C", 0.1667, 0.5, 0.5391], ["C", 0.3333, 0.8333, 0.5391], ["C", 0.1667, 1.0, 0.5391], ["C", 0.3333, 0.3333, 0.5391], ["C", 0.5, 0.6667, 0.5391], ["C", 0.5, 0.1667, 0.5391], ["C", 0.6667, 0.5, 0.5391], ["C", 0.8333, 0.8333, 0.5391], ["C", 0.6667, 1.0, 0.5391], ["C", 0.8333, 0.3333, 0.5391], ["C", 0.0, 0.6667, 0.5391], ["C", 0.0, 0.1667, 0.5391], ["Si", 0.1667, 0.5, 0.4971], ["Si", 0.3333, 0.8333, 0.4971], ["Si", 0.1667, 1.0, 0.4971], ["Si", 0.3333, 0.3333, 0.4971], ["Si", 0.5, 0.6667, 0.4971], ["Si", 0.5, 0.1667, 0.4971], ["Si", 0.6667, 0.5, 0.4971], ["Si", 0.8333, 0.8333, 0.4971], ["Si", 0.6667, 1.0, 0.4971], ["Si", 0.8333, 0.3333, 0.4971], ["Si", 0.0, 0.6667, 0.4971], ["Si", 0.0, 0.1667, 0.4971], ["C", 0.1667, 0.6667, 0.483], ["C", 0.3333, 0.0, 0.483], ["C", 0.1667, 0.1667, 0.483], ["C", 0.3333, 0.5, 0.483], ["C", 0.5, 0.8333, 0.483], ["C", 0.5, 0.3333, 0.483], ["C", 0.6667, 0.6667, 0.483], ["C", 0.8333, 0.0, 0.483], ["C", 0.6667, 0.1667, 0.483], ["C", 0.8333, 0.5, 0.483], ["C", 0.0, 0.8333, 0.483], ["C", 0.0, 0.3333, 0.483], ["Si", 0.1667, 0.6667, 0.4411], ["Si", 0.3333, 0.0, 0.4411], ["Si", 0.1667, 0.1667, 0.4411], ["Si", 0.3333, 0.5, 0.4411], ["Si", 0.5, 0.8333, 0.4411], ["Si", 0.5, 0.3333, 0.4411], ["Si", 0.6667, 0.6667, 0.4411], ["Si", 0.8333, 0.0, 0.4411], ["Si", 0.6667, 0.1667, 0.4411], ["Si", 0.8333, 0.5, 0.4411], ["Si", 0.0, 0.8333, 0.4411], ["Si", 0.0, 0.3333, 0.4411], ["C", 1.0, 0.5, 0.4272], ["C", 0.1667, 0.8333, 0.4272], ["C", 0.0, 0.0, 0.4272], ["C", 0.1667, 0.3333, 0.4272], ["C", 0.3333, 0.6667, 0.4272], ["C", 0.3333, 0.1667, 0.4272], ["C", 0.5, 0.5, 0.4272], ["C", 0.6667, 0.8333, 0.4272], ["C", 0.5, 1.0, 0.4272], ["C", 0.6667, 0.3333, 0.4272], ["C", 0.8333, 0.6667, 0.4272], ["C", 0.8333, 0.1667, 0.4272], ["Si", 1.0, 0.5, 0.3852], ["Si", 0.1667, 0.8333, 0.3852], ["Si", 0.0, 0.0, 0.3852], ["Si", 0.1667, 0.3333, 0.3852], ["Si", 0.3333, 0.6667, 0.3852], ["Si", 0.3333, 0.1667, 0.3852], ["Si", 0.5, 0.5, 0.3852], ["Si", 0.6667, 0.8333, 0.3852], ["Si", 0.5, 1.0, 0.3852], ["Si", 0.6667, 0.3333, 0.3852], ["Si", 0.8333, 0.6667, 0.3852], ["Si", 0.8333, 0.1667, 0.3852], ["C", 0.1667, 0.6667, 0.3711], ["C", 0.3333, 0.0, 0.3711], ["C", 0.1667, 0.1667, 0.3711], ["C", 0.3333, 0.5, 0.3711], ["C", 0.5, 0.8333, 0.3711], ["C", 0.5, 0.3333, 0.3711], ["C", 0.6667, 0.6667, 0.3711], ["C", 0.8333, 0.0, 0.3711], ["C", 0.6667, 0.1667, 0.3711], ["C", 0.8333, 0.5, 0.3711], ["C", 0.0, 0.8333, 0.3711], ["C", 0.0, 0.3333, 0.3711], ["H", 0.1667, 0.6667, 0.3474], ["H", 0.3333, 0.0, 0.3474], ["H", 0.1667, 0.1667, 0.3474], ["H", 0.3333, 0.5, 0.3474], ["H", 0.5, 0.8333, 0.3474], ["H", 0.5, 0.3333, 0.3474], ["H", 0.6667, 0.6667, 0.3474], ["H", 0.8333, 0.0, 0.3474], ["H", 0.6667, 0.1667, 0.3474], ["H", 0.8333, 0.5, 0.3474], ["H", 0.0, 0.8333, 0.3474], ["H", 0.0, 0.3333, 0.3474], ["Si", 0.0091, 0.5041, 0.9992], ["Si", 0.1692, 0.8311, 0.0014], ["Si", 0.0012, 0.0008, 0.9987], ["Si", 0.1732, 0.3378, 0.9972], ["Si", 0.3345, 0.6669, 0.0017], ["Si", 0.3338, 0.1609, 0.9989], ["Si", 0.4944, 0.4857, 0.9984], ["Si", 0.662, 0.8223, 0.9984], ["Si", 0.4966, 0.996, 0.0019], ["Si", 0.6751, 0.3331, 0.9985], ["Si", 0.8363, 0.666, 0.0075], ["Si", 0.824, 0.1563, 0.9965], ["C", 0.1683, 0.6653, 0.0159], ["C", 0.3325, 0.9969, 0.0155], ["C", 0.1677, 0.1687, 0.0129], ["C", 0.3367, 0.4994, 0.0138], ["C", 0.5029, 0.8307, 0.0145], ["C", 0.5047, 0.3284, 0.0129], ["C", 0.664, 0.6579, 0.0128], ["C", 0.8296, 0.9935, 0.0116], ["C", 0.6668, 0.1652, 0.0138], ["C", 0.8392, 0.5003, 0.0136], ["C", 0.0014, 0.8345, 0.0146], ["C", 0.9981, 0.3288, 0.0103], ["Si", 0.1672, 0.6664, 0.0568], ["Si", 0.3334, 0.9999, 0.0565], ["Si", 0.1668, 0.1678, 0.0551], ["Si", 0.3335, 0.4991, 0.0557], ["Si", 0.5008, 0.8332, 0.0562], ["Si", 0.5005, 0.3318, 0.0553], ["Si", 0.6652, 0.6651, 0.0563], ["Si", 0.8325, 0.9997, 0.0549], ["Si", 0.6666, 0.1667, 0.0557], ["Si", 0.8344, 0.4995, 0.0566], ["Si", 0.0009, 0.8344, 0.0569], ["Si", 0.9998, 0.3319, 0.0544], ["C", 0.1667, 0.5, 0.0698], ["C", 0.3333, 0.8333, 0.0698], ["C", 0.1667, 1.0, 0.0698], ["C", 0.3333, 0.3333, 0.0698], ["C", 0.5, 0.6667, 0.0698], ["C", 0.5, 0.1667, 0.0698], ["C", 0.6667, 0.5, 0.0698], ["C", 0.8333, 0.8333, 0.0698], ["C", 0.6667, 1.0, 0.0698], ["C", 0.8333, 0.3333, 0.0698], ["C", 0.0, 0.6667, 0.0698], ["C", 0.0, 0.1667, 0.0698], ["Si", 0.1667, 0.5, 0.1119], ["Si", 0.3333, 0.8333, 0.1119], ["Si", 0.1667, 1.0, 0.1119], ["Si", 0.3333, 0.3333, 0.1119], ["Si", 0.5, 0.6667, 0.1119], ["Si", 0.5, 0.1667, 0.1119], ["Si", 0.6667, 0.5, 0.1119], ["Si", 0.8333, 0.8333, 0.1119], ["Si", 0.6667, 1.0, 0.1119], ["Si", 0.8333, 0.3333, 0.1119], ["Si", 0.0, 0.6667, 0.1119], ["Si", 0.0, 0.1667, 0.1119], ["C", 0.1667, 0.6667, 0.1259], ["C", 0.3333, 0.0, 0.1259], ["C", 0.1667, 0.1667, 0.1259], ["C", 0.3333, 0.5, 0.1259], ["C", 0.5, 0.8333, 0.1259], ["C", 0.5, 0.3333, 0.1259], ["C", 0.6667, 0.6667, 0.1259], ["C", 0.8333, 0.0, 0.1259], ["C", 0.6667, 0.1667, 0.1259], ["C", 0.8333, 0.5, 0.1259], ["C", 0.0, 0.8333, 0.1259], ["C", 0.0, 0.3333, 0.1259], ["Si", 0.1667, 0.6667, 0.1679], ["Si", 0.3333, 0.0, 0.1679], ["Si", 0.1667, 0.1667, 0.1679], ["Si", 0.3333, 0.5, 0.1679], ["Si", 0.5, 0.8333, 0.1679], ["Si", 0.5, 0.3333, 0.1679], ["Si", 0.6667, 0.6667, 0.1679], ["Si", 0.8333, 0.0, 0.1679], ["Si", 0.6667, 0.1667, 0.1679], ["Si", 0.8333, 0.5, 0.1679], ["Si", 0.0, 0.8333, 0.1679], ["Si", 0.0, 0.3333, 0.1679], ["C", 1.0, 0.5, 0.1817], ["C", 0.1667, 0.8333, 0.1817], ["C", 0.0, 0.0, 0.1817], ["C", 0.1667, 0.3333, 0.1817], ["C", 0.3333, 0.6667, 0.1817], ["C", 0.3333, 0.1667, 0.1817], ["C", 0.5, 0.5, 0.1817], ["C", 0.6667, 0.8333, 0.1817], ["C", 0.5, 1.0, 0.1817], ["C", 0.6667, 0.3333, 0.1817], ["C", 0.8333, 0.6667, 0.1817], ["C", 0.8333, 0.1667, 0.1817], ["Si", 1.0, 0.5, 0.2238], ["Si", 0.1667, 0.8333, 0.2238], ["Si", 0.0, 0.0, 0.2238], ["Si", 0.1667, 0.3333, 0.2238], ["Si", 0.3333, 0.6667, 0.2238], ["Si", 0.3333, 0.1667, 0.2238], ["Si", 0.5, 0.5, 0.2238], ["Si", 0.6667, 0.8333, 0.2238], ["Si", 0.5, 1.0, 0.2238], ["Si", 0.6667, 0.3333, 0.2238], ["Si", 0.8333, 0.6667, 0.2238], ["Si", 0.8333, 0.1667, 0.2238], ["C", 0.1667, 0.6667, 0.2378], ["C", 0.3333, 0.0, 0.2378], ["C", 0.1667, 0.1667, 0.2378], ["C", 0.3333, 0.5, 0.2378], ["C", 0.5, 0.8333, 0.2378], ["C", 0.5, 0.3333, 0.2378], ["C", 0.6667, 0.6667, 0.2378], ["C", 0.8333, 0.0, 0.2378], ["C", 0.6667, 0.1667, 0.2378], ["C", 0.8333, 0.5, 0.2378], ["C", 0.0, 0.8333, 0.2378], ["C", 0.0, 0.3333, 0.2378], ["H", 0.1667, 0.6667, 0.2616], ["H", 0.3333, 0.0, 0.2616], ["H", 0.1667, 0.1667, 0.2616], ["H", 0.3333, 0.5, 0.2616], ["H", 0.5, 0.8333, 0.2616], ["H", 0.5, 0.3333, 0.2616], ["H", 0.6667, 0.6667, 0.2616], ["H", 0.8333, 0.0, 0.2616], ["H", 0.6667, 0.1667, 0.2616], ["H", 0.8333, 0.5, 0.2616], ["H", 0.0, 0.8333, 0.2616], ["H", 0.0, 0.3333, 0.2616], ["O", 0.351, 0.9065, 0.8042], ["Si", 0.9733, 0.991, 0.7138], ["N", 0.3977, 0.3793, 0.6938], ["Si", 0.1408, 0.7611, 0.8931], ["N", 0.9361, 0.6735, 0.7013], ["O", 0.4814, 0.9707, 0.6416], ["O", 0.6013, 0.1147, 0.778], ["N", 0.953, 0.4381, 0.857], ["O", 0.6548, 0.6776, 0.6859], ["O", 0.4468, 0.5882, 0.9217], ["N", 0.4131, 0.6819, 0.6487], ["N", 0.9674, 0.6569, 0.8956], ["O", 0.8552, 0.8355, 0.7265], ["O", 0.2031, 0.3715, 0.9611], ["Si", 0.759, 0.2591, 0.7753], ["O", 0.4612, 0.1235, 0.876], ["O", 0.5452, 0.6568, 0.8104], ["Si", 0.2408, 0.2962, 0.6685], ["N", 0.5086, 0.488, 0.6467], ["Si", 0.7587, 0.3258, 0.7086], ["O", 0.9307, 0.8541, 0.8623], ["O", 0.8808, 0.236, 0.7601], ["O", 0.6178, 0.9246, 0.8071], ["O", 0.8308, 0.6086, 0.8325], ["O", 0.7084, 0.3969, 0.8882], ["Si", 0.6685, 0.8188, 0.8215], ["Si", 0.1424, 0.1984, 0.8852], ["O", 0.2098, 0.405, 0.738], ["N", 0.2334, 0.8506, 0.8601], ["Si", 0.0425, 0.7141, 0.735], ["O", 0.0068, 0.9862, 0.963], ["O", 0.4867, 0.9812, 0.9661], ["Si", 0.4766, 0.0284, 0.7045], ["O", 0.4741, 0.4543, 0.9626], ["O", 0.4437, 0.4953, 0.7585], ["N", 0.1679, 0.3738, 0.6449], ["Si", 0.6108, 0.0231, 0.9414], ["O", 0.2625, 0.2974, 0.9125], ["N", 0.6823, 0.8958, 0.6454], ["Si", 0.5146, 0.8581, 0.6595], ["O", 0.5631, 0.884, 0.9204], ["O", 0.4002, 0.6193, 0.704], ["O", 0.3935, 0.0719, 0.6802], ["O", 0.9754, 0.9995, 0.6427], ["O", 0.6094, 0.3128, 0.8377], ["O", 0.116, 0.8846, 0.7476], ["Si", 0.3455, 0.369, 0.7344], ["Si", 0.4997, 0.9374, 0.7869], ["Si", 0.2, 0.81, 0.8231], ["O", 0.9176, 0.629, 0.7608], ["N", 0.6373, 0.4731, 0.7898], ["Si", 0.2913, 0.0208, 0.8753], ["O", 0.3064, 0.2046, 0.7439], ["O", 0.0185, 0.1079, 0.7398], ["O", 0.4963, 0.8941, 0.6938], ["O", 0.8738, 0.1833, 0.6461], ["O", 0.4515, 0.8184, 0.7602], ["O", 0.074, 0.849, 0.8142], ["Si", 0.8321, 0.9053, 0.881], ["O", 0.6396, 0.1578, 0.7073], ["Si", 0.8872, 0.5621, 0.6704], ["N", 0.1299, 0.3149, 0.8617], ["Si", 0.2388, 0.0354, 0.7327], ["Si", 0.7796, 0.2778, 0.9388], ["N", 0.9533, 0.0851, 0.8905], ["Si", 0.4779, 0.5884, 0.6755], ["O", 0.3199, 0.6737, 0.9656], ["N", 0.1633, 0.8192, 0.9638], ["N", 0.9768, 0.4839, 0.6506], ["O", 0.7238, 0.3577, 0.963], ["O", 0.222, 0.6999, 0.9153], ["N", 0.7155, 0.4285, 0.6857], ["Si", 0.7264, 0.4475, 0.8189], ["Si", 0.6273, 0.2448, 0.8695], ["N", 0.7838, 0.1366, 0.9587], ["Si", 0.8467, 0.0176, 0.6576], ["Si", 0.3443, 0.4257, 0.9382], ["Si", 0.202, 0.3623, 0.8285], ["O", 0.6766, 0.5622, 0.7335], ["N", 0.2779, 0.1783, 0.6474], ["Si", 0.9162, 0.7866, 0.8296], ["O", 0.7002, 0.867, 0.8562], ["N", 0.8373, 0.3935, 0.8011], ["Si", 0.5512, 0.3765, 0.6671], ["O", 0.8516, 0.6521, 0.6451], ["O", 0.7363, 0.3595, 0.7456], ["Ti", 0.0158, 0.2735, 0.7315], ["N", 0.3193, 0.1385, 0.9621], ["O", 0.8651, 0.0191, 0.6923], ["N", 0.1676, 0.663, 0.7311], ["N", 0.9232, 0.342, 0.7011], ["Si", 0.4865, 0.497, 0.7949], ["O", 0.0906, 0.3901, 0.8084], ["O", 0.0368, 0.5321, 0.9632], ["Si", 0.5914, 0.7496, 0.9276], ["Si", 0.003, 0.4691, 0.8215], ["Ti", 0.1702, 0.9897, 0.9462], ["Si", 0.012, 0.3497, 0.6672], ["Si", 0.8897, 0.4841, 0.8886], ["O", 0.3785, 0.0102, 0.733], ["Si", 0.2324, 0.024, 0.6679], ["O", 0.171, 0.8791, 0.6469], ["O", 0.1258, 0.639, 0.8146], ["O", 0.6281, 0.1582, 0.9216], ["Ti", 0.9197, 0.2577, 0.8783], ["O", 0.5897, 0.2844, 0.6422], ["O", 0.8199, 0.8332, 0.809], ["Si", 0.7742, 0.6827, 0.7092], ["O", 0.6419, 0.7839, 0.9629], ["O", 0.2108, 0.9382, 0.9071], ["N", 0.3447, 0.3761, 0.8136], ["O", 0.728, 0.1703, 0.8653], ["Si", 0.1829, 0.6801, 0.9503], ["N", 0.9083, 0.3611, 0.9124], ["O", 0.2158, 0.1153, 0.8678], ["N", 0.1396, 0.0193, 0.6994], ["Si", 0.7456, 0.5166, 0.7599], ["O", 0.0955, 0.2627, 0.6895], ["O", 0.736, 0.7914, 0.9079], ["Ti", 0.3229, 0.6511, 0.7382]]}, "structure_after_r2scan": {"lattice_angstrom": [[9.228, 5.328, 0.0], [-9.228, 5.328, 0.0], [0.0, 0.0, 45.002]], "sites_fractional": [["Si", 0.9956, 0.5022, 0.6118], ["Si", 0.1691, 0.8432, 0.611], ["Si", 0.9969, 0.0016, 0.6066], ["Si", 0.167, 0.3444, 0.6079], ["Si", 0.3468, 0.6669, 0.612], ["Si", 0.323, 0.1744, 0.6094], ["Si", 0.5023, 0.5018, 0.6092], ["Si", 0.6675, 0.8435, 0.6081], ["Si", 0.4953, 0.9981, 0.6067], ["Si", 0.6508, 0.3258, 0.6083], ["Si", 0.8342, 0.6649, 0.6095], ["Si", 0.8384, 0.1741, 0.6072], ["C", 0.1705, 0.6711, 0.5999], ["C", 0.3317, 0.0081, 0.5955], ["C", 0.1603, 0.1715, 0.594], ["C", 0.3376, 0.5034, 0.5946], ["C", 0.4989, 0.8341, 0.5934], ["C", 0.4931, 0.3347, 0.5937], ["C", 0.6696, 0.6729, 0.5967], ["C", 0.8339, 0.0059, 0.5934], ["C", 0.6665, 0.1669, 0.5957], ["C", 0.8269, 0.4958, 0.5958], ["C", 0.9999, 0.8339, 0.5954], ["C", 0.9996, 0.3415, 0.5947], ["Si", 0.1679, 0.6676, 0.5548], ["Si", 0.3325, 0.0016, 0.5533], ["Si", 0.1659, 0.1679, 0.5526], ["Si", 0.3346, 0.5011, 0.553], ["Si", 0.4993, 0.8323, 0.5525], ["Si", 0.4981, 0.3335, 0.5526], ["Si", 0.6671, 0.6677, 0.5537], ["Si", 0.8333, 0.0011, 0.5521], ["Si", 0.6672, 0.1668, 0.5529], ["Si", 0.8322, 0.4988, 0.5535], ["Si", 0.0001, 0.833, 0.5532], ["Si", 0.9999, 0.3351, 0.5528], ["C", 0.1667, 0.5, 0.5391], ["C", 0.3333, 0.8333, 0.5391], ["C", 0.1667, 1.0, 0.5391], ["C", 0.3333, 0.3333, 0.5391], ["C", 0.5, 0.6667, 0.5391], ["C", 0.5, 0.1667, 0.5391], ["C", 0.6667, 0.5, 0.5391], ["C", 0.8333, 0.8333, 0.5391], ["C", 0.6667, 1.0, 0.5391], ["C", 0.8333, 0.3333, 0.5391], ["C", 0.0, 0.6667, 0.5391], ["C", 0.0, 0.1667, 0.5391], ["Si", 0.1667, 0.5, 0.4971], ["Si", 0.3333, 0.8333, 0.4971], ["Si", 0.1667, 1.0, 0.4971], ["Si", 0.3333, 0.3333, 0.4971], ["Si", 0.5, 0.6667, 0.4971], ["Si", 0.5, 0.1667, 0.4971], ["Si", 0.6667, 0.5, 0.4971], ["Si", 0.8333, 0.8333, 0.4971], ["Si", 0.6667, 1.0, 0.4971], ["Si", 0.8333, 0.3333, 0.4971], ["Si", 0.0, 0.6667, 0.4971], ["Si", 0.0, 0.1667, 0.4971], ["C", 0.1667, 0.6667, 0.483], ["C", 0.3333, 0.0, 0.483], ["C", 0.1667, 0.1667, 0.483], ["C", 0.3333, 0.5, 0.483], ["C", 0.5, 0.8333, 0.483], ["C", 0.5, 0.3333, 0.483], ["C", 0.6667, 0.6667, 0.483], ["C", 0.8333, 0.0, 0.483], ["C", 0.6667, 0.1667, 0.483], ["C", 0.8333, 0.5, 0.483], ["C", 0.0, 0.8333, 0.483], ["C", 0.0, 0.3333, 0.483], ["Si", 0.1667, 0.6667, 0.4411], ["Si", 0.3333, 0.0, 0.4411], ["Si", 0.1667, 0.1667, 0.4411], ["Si", 0.3333, 0.5, 0.4411], ["Si", 0.5, 0.8333, 0.4411], ["Si", 0.5, 0.3333, 0.4411], ["Si", 0.6667, 0.6667, 0.4411], ["Si", 0.8333, 0.0, 0.4411], ["Si", 0.6667, 0.1667, 0.4411], ["Si", 0.8333, 0.5, 0.4411], ["Si", 0.0, 0.8333, 0.4411], ["Si", 0.0, 0.3333, 0.4411], ["C", 1.0, 0.5, 0.4272], ["C", 0.1667, 0.8333, 0.4272], ["C", 0.0, 0.0, 0.4272], ["C", 0.1667, 0.3333, 0.4272], ["C", 0.3333, 0.6667, 0.4272], ["C", 0.3333, 0.1667, 0.4272], ["C", 0.5, 0.5, 0.4272], ["C", 0.6667, 0.8333, 0.4272], ["C", 0.5, 1.0, 0.4272], ["C", 0.6667, 0.3333, 0.4272], ["C", 0.8333, 0.6667, 0.4272], ["C", 0.8333, 0.1667, 0.4272], ["Si", 1.0, 0.5, 0.3852], ["Si", 0.1667, 0.8333, 0.3852], ["Si", 0.0, 0.0, 0.3852], ["Si", 0.1667, 0.3333, 0.3852], ["Si", 0.3333, 0.6667, 0.3852], ["Si", 0.3333, 0.1667, 0.3852], ["Si", 0.5, 0.5, 0.3852], ["Si", 0.6667, 0.8333, 0.3852], ["Si", 0.5, 1.0, 0.3852], ["Si", 0.6667, 0.3333, 0.3852], ["Si", 0.8333, 0.6667, 0.3852], ["Si", 0.8333, 0.1667, 0.3852], ["C", 0.1667, 0.6667, 0.3711], ["C", 0.3333, 0.0, 0.3711], ["C", 0.1667, 0.1667, 0.3711], ["C", 0.3333, 0.5, 0.3711], ["C", 0.5, 0.8333, 0.3711], ["C", 0.5, 0.3333, 0.3711], ["C", 0.6667, 0.6667, 0.3711], ["C", 0.8333, 0.0, 0.3711], ["C", 0.6667, 0.1667, 0.3711], ["C", 0.8333, 0.5, 0.3711], ["C", 0.0, 0.8333, 0.3711], ["C", 0.0, 0.3333, 0.3711], ["H", 0.1667, 0.6667, 0.3474], ["H", 0.3333, 0.0, 0.3474], ["H", 0.1667, 0.1667, 0.3474], ["H", 0.3333, 0.5, 0.3474], ["H", 0.5, 0.8333, 0.3474], ["H", 0.5, 0.3333, 0.3474], ["H", 0.6667, 0.6667, 0.3474], ["H", 0.8333, 0.0, 0.3474], ["H", 0.6667, 0.1667, 0.3474], ["H", 0.8333, 0.5, 0.3474], ["H", 0.0, 0.8333, 0.3474], ["H", 0.0, 0.3333, 0.3474], ["Si", 0.0084, 0.5024, 0.9994], ["Si", 0.1687, 0.8288, 0.0016], ["Si", 0.001, 0.9987, 0.999], ["Si", 0.1728, 0.3365, 0.9974], ["Si", 0.3341, 0.6655, 0.0019], ["Si", 0.3323, 0.1584, 0.999], ["Si", 0.494, 0.4843, 0.9988], ["Si", 0.6619, 0.821, 0.9987], ["Si", 0.4968, 0.9945, 0.002], ["Si", 0.6746, 0.3311, 0.9987], ["Si", 0.8359, 0.6648, 0.0074], ["Si", 0.8243, 0.1548, 0.9968], ["C", 0.1679, 0.6634, 0.0162], ["C", 0.3325, 0.9954, 0.0155], ["C", 0.1673, 0.1676, 0.013], ["C", 0.3363, 0.4984, 0.014], ["C", 0.5026, 0.8295, 0.0147], ["C", 0.5041, 0.3267, 0.0129], ["C", 0.6636, 0.6565, 0.0131], ["C", 0.8298, 0.9921, 0.0119], ["C", 0.6665, 0.1635, 0.0141], ["C", 0.8385, 0.499, 0.0138], ["C", 0.0012, 0.8328, 0.0148], ["C", 0.998, 0.3276, 0.0105], ["Si", 0.1671, 0.6662, 0.0568], ["Si", 0.3334, 0.9995, 0.0563], ["Si", 0.1667, 0.1676, 0.055], ["Si", 0.3335, 0.499, 0.0557], ["Si", 0.5008, 0.833, 0.0561], ["Si", 0.5004, 0.3312, 0.0552], ["Si", 0.6652, 0.6648, 0.0563], ["Si", 0.8324, 0.9993, 0.0548], ["Si", 0.6663, 0.1663, 0.0556], ["Si", 0.8343, 0.4994, 0.0565], ["Si", 0.0007, 0.834, 0.0568], ["Si", 0.9998, 0.3317, 0.0543], ["C", 0.1667, 0.5, 0.0698], ["C", 0.3333, 0.8333, 0.0698], ["C", 0.1667, 1.0, 0.0698], ["C", 0.3333, 0.3333, 0.0698], ["C", 0.5, 0.6667, 0.0698], ["C", 0.5, 0.1667, 0.0698], ["C", 0.6667, 0.5, 0.0698], ["C", 0.8333, 0.8333, 0.0698], ["C", 0.6667, 1.0, 0.0698], ["C", 0.8333, 0.3333, 0.0698], ["C", 0.0, 0.6667, 0.0698], ["C", 0.0, 0.1667, 0.0698], ["Si", 0.1667, 0.5, 0.1119], ["Si", 0.3333, 0.8333, 0.1119], ["Si", 0.1667, 1.0, 0.1119], ["Si", 0.3333, 0.3333, 0.1119], ["Si", 0.5, 0.6667, 0.1119], ["Si", 0.5, 0.1667, 0.1119], ["Si", 0.6667, 0.5, 0.1119], ["Si", 0.8333, 0.8333, 0.1119], ["Si", 0.6667, 1.0, 0.1119], ["Si", 0.8333, 0.3333, 0.1119], ["Si", 0.0, 0.6667, 0.1119], ["Si", 0.0, 0.1667, 0.1119], ["C", 0.1667, 0.6667, 0.1259], ["C", 0.3333, 0.0, 0.1259], ["C", 0.1667, 0.1667, 0.1259], ["C", 0.3333, 0.5, 0.1259], ["C", 0.5, 0.8333, 0.1259], ["C", 0.5, 0.3333, 0.1259], ["C", 0.6667, 0.6667, 0.1259], ["C", 0.8333, 0.0, 0.1259], ["C", 0.6667, 0.1667, 0.1259], ["C", 0.8333, 0.5, 0.1259], ["C", 0.0, 0.8333, 0.1259], ["C", 0.0, 0.3333, 0.1259], ["Si", 0.1667, 0.6667, 0.1679], ["Si", 0.3333, 0.0, 0.1679], ["Si", 0.1667, 0.1667, 0.1679], ["Si", 0.3333, 0.5, 0.1679], ["Si", 0.5, 0.8333, 0.1679], ["Si", 0.5, 0.3333, 0.1679], ["Si", 0.6667, 0.6667, 0.1679], ["Si", 0.8333, 0.0, 0.1679], ["Si", 0.6667, 0.1667, 0.1679], ["Si", 0.8333, 0.5, 0.1679], ["Si", 0.0, 0.8333, 0.1679], ["Si", 0.0, 0.3333, 0.1679], ["C", 1.0, 0.5, 0.1817], ["C", 0.1667, 0.8333, 0.1817], ["C", 0.0, 0.0, 0.1817], ["C", 0.1667, 0.3333, 0.1817], ["C", 0.3333, 0.6667, 0.1817], ["C", 0.3333, 0.1667, 0.1817], ["C", 0.5, 0.5, 0.1817], ["C", 0.6667, 0.8333, 0.1817], ["C", 0.5, 1.0, 0.1817], ["C", 0.6667, 0.3333, 0.1817], ["C", 0.8333, 0.6667, 0.1817], ["C", 0.8333, 0.1667, 0.1817], ["Si", 1.0, 0.5, 0.2238], ["Si", 0.1667, 0.8333, 0.2238], ["Si", 0.0, 0.0, 0.2238], ["Si", 0.1667, 0.3333, 0.2238], ["Si", 0.3333, 0.6667, 0.2238], ["Si", 0.3333, 0.1667, 0.2238], ["Si", 0.5, 0.5, 0.2238], ["Si", 0.6667, 0.8333, 0.2238], ["Si", 0.5, 1.0, 0.2238], ["Si", 0.6667, 0.3333, 0.2238], ["Si", 0.8333, 0.6667, 0.2238], ["Si", 0.8333, 0.1667, 0.2238], ["C", 0.1667, 0.6667, 0.2378], ["C", 0.3333, 0.0, 0.2378], ["C", 0.1667, 0.1667, 0.2378], ["C", 0.3333, 0.5, 0.2378], ["C", 0.5, 0.8333, 0.2378], ["C", 0.5, 0.3333, 0.2378], ["C", 0.6667, 0.6667, 0.2378], ["C", 0.8333, 0.0, 0.2378], ["C", 0.6667, 0.1667, 0.2378], ["C", 0.8333, 0.5, 0.2378], ["C", 0.0, 0.8333, 0.2378], ["C", 0.0, 0.3333, 0.2378], ["H", 0.1667, 0.6667, 0.2616], ["H", 0.3333, 0.0, 0.2616], ["H", 0.1667, 0.1667, 0.2616], ["H", 0.3333, 0.5, 0.2616], ["H", 0.5, 0.8333, 0.2616], ["H", 0.5, 0.3333, 0.2616], ["H", 0.6667, 0.6667, 0.2616], ["H", 0.8333, 0.0, 0.2616], ["H", 0.6667, 0.1667, 0.2616], ["H", 0.8333, 0.5, 0.2616], ["H", 0.0, 0.8333, 0.2616], ["H", 0.0, 0.3333, 0.2616], ["O", 0.3521, 0.8992, 0.8044], ["Si", 0.9716, 0.9858, 0.714], ["N", 0.3961, 0.3709, 0.6946], ["Si", 0.1431, 0.7544, 0.8931], ["N", 0.9344, 0.6692, 0.7014], ["O", 0.4783, 0.9681, 0.642], ["O", 0.6025, 0.1066, 0.7783], ["N", 0.9586, 0.4312, 0.8578], ["O", 0.6542, 0.6737, 0.6861], ["O", 0.4476, 0.5856, 0.9224], ["N", 0.4142, 0.6803, 0.6487], ["N", 0.9695, 0.6515, 0.8967], ["O", 0.8527, 0.8312, 0.7269], ["O", 0.2028, 0.3692, 0.9614], ["Si", 0.7594, 0.2523, 0.7757], ["O", 0.4642, 0.1179, 0.8768], ["O", 0.5457, 0.6459, 0.8116], ["Si", 0.2416, 0.2935, 0.6688], ["N", 0.5031, 0.4818, 0.6473], ["Si", 0.7575, 0.3191, 0.709], ["O", 0.9307, 0.8457, 0.8629], ["O", 0.8815, 0.2306, 0.7601], ["O", 0.6161, 0.9135, 0.8074], ["O", 0.8323, 0.6009, 0.8331], ["O", 0.7118, 0.3915, 0.8885], ["Si", 0.6683, 0.809, 0.8219], ["Si", 0.1448, 0.1922, 0.8852], ["O", 0.2108, 0.4001, 0.7386], ["N", 0.2364, 0.8438, 0.8603], ["Si", 0.0414, 0.7085, 0.7349], ["O", 0.0069, 0.9812, 0.9635], ["O", 0.4879, 0.9789, 0.9662], ["Si", 0.4751, 0.0236, 0.7052], ["O", 0.4715, 0.4488, 0.9631], ["O", 0.4448, 0.4867, 0.7591], ["N", 0.1676, 0.3711, 0.6455], ["Si", 0.612, 0.0209, 0.9416], ["O", 0.2637, 0.294, 0.9128], ["N", 0.6806, 0.8951, 0.6457], ["Si", 0.5129, 0.8563, 0.6596], ["O", 0.565, 0.8818, 0.9207], ["O", 0.3986, 0.6116, 0.7039], ["O", 0.3937, 0.0707, 0.6812], ["O", 0.973, 0.9952, 0.643], ["O", 0.6129, 0.3063, 0.8381], ["O", 0.1137, 0.8783, 0.748], ["Si", 0.3455, 0.3625, 0.7349], ["Si", 0.5, 0.9294, 0.7871], ["Si", 0.201, 0.8027, 0.8233], ["O", 0.918, 0.6222, 0.7608], ["N", 0.6389, 0.4654, 0.7901], ["Si", 0.2946, 0.0137, 0.8755], ["O", 0.3042, 0.1975, 0.7446], ["O", 0.0185, 0.1032, 0.74], ["O", 0.4918, 0.8883, 0.694], ["O", 0.8734, 0.1801, 0.6464], ["O", 0.4498, 0.8106, 0.7602], ["O", 0.0749, 0.8418, 0.8149], ["Si", 0.8331, 0.8989, 0.8812], ["O", 0.6387, 0.1507, 0.7082], ["Si", 0.8843, 0.5567, 0.6707], ["N", 0.132, 0.3065, 0.8616], ["Si", 0.237, 0.0289, 0.7332], ["Si", 0.7809, 0.2745, 0.939], ["N", 0.9559, 0.0789, 0.8911], ["Si", 0.4785, 0.5871, 0.6753], ["O", 0.3186, 0.6717, 0.9661], ["N", 0.1624, 0.8171, 0.9639], ["N", 0.9741, 0.4791, 0.6509], ["O", 0.7261, 0.3547, 0.9635], ["O", 0.224, 0.6943, 0.9156], ["N", 0.7131, 0.4223, 0.6865], ["Si", 0.7287, 0.441, 0.8191], ["Si", 0.6298, 0.2393, 0.8698], ["N", 0.7835, 0.1335, 0.9592], ["Si", 0.8452, 0.0145, 0.658], ["Si", 0.3438, 0.422, 0.9384], ["Si", 0.2027, 0.3523, 0.8283], ["O", 0.6773, 0.557, 0.7337], ["N", 0.2772, 0.1744, 0.6478], ["Si", 0.9166, 0.7787, 0.8301], ["O", 0.7004, 0.8593, 0.8567], ["N", 0.8393, 0.3861, 0.8016], ["Si", 0.5484, 0.372, 0.668], ["O", 0.8477, 0.6464, 0.6454], ["O", 0.7358, 0.3527, 0.746], ["Ti", 0.0162, 0.2691, 0.7318], ["N", 0.3142, 0.1315, 0.9623], ["O", 0.8643, 0.0165, 0.6927], ["N", 0.1668, 0.6571, 0.7314], ["N", 0.922, 0.3362, 0.7014], ["Si", 0.4869, 0.4874, 0.7954], ["O", 0.092, 0.382, 0.8085], ["O", 0.0366, 0.5307, 0.9636], ["Si", 0.5925, 0.7471, 0.9279], ["Si", 0.0056, 0.4615, 0.822], ["Ti", 0.1681, 0.9851, 0.9455], ["Si", 0.0116, 0.3461, 0.6677], ["Si", 0.8936, 0.4793, 0.8889], ["O", 0.3768, 0.0039, 0.7337], ["Si", 0.2325, 0.0211, 0.6684], ["O", 0.1721, 0.8771, 0.6472], ["O", 0.1273, 0.6316, 0.8152], ["O", 0.6285, 0.1559, 0.9221], ["Ti", 0.9202, 0.2493, 0.8788], ["O", 0.5887, 0.2833, 0.6425], ["O", 0.8206, 0.8257, 0.8095], ["Si", 0.7733, 0.6787, 0.7095], ["O", 0.6413, 0.7807, 0.9634], ["O", 0.2147, 0.9314, 0.9074], ["N", 0.3454, 0.3648, 0.8137], ["O", 0.7293, 0.1626, 0.8662], ["Si", 0.1821, 0.6776, 0.9504], ["N", 0.9109, 0.3557, 0.9128], ["O", 0.2184, 0.108, 0.8687], ["N", 0.1382, 0.0134, 0.6998], ["Si", 0.7459, 0.5105, 0.76], ["O", 0.0963, 0.2597, 0.6898], ["O", 0.7373, 0.7869, 0.9086], ["Ti", 0.3214, 0.6447, 0.7382]]}, "definitions": "The barrier for holes is the channel's valence edge less the insulator's, and that for electrons is the insulator's conduction edge less the channel's. By our own rule, the glass's valence edge passes over one filled level for every 20 anions, which in oxides usually puts it 0.2 to 0.7 eV under the highest, and with nitrogen can put it further. Its conduction edge passes over up to as many empty levels that are spread over fewer than ten atoms.", "run_times": ["r²SCAN and HSE06 on the channel's crystal (8 atoms): 8 s on 16 vCPUs (Intel Xeon).", "melt, quench and vibrations of the glass with PET-MAD, 6 runs (115 atoms): 1,601 to 1,998 s each on 4 vCPUs (Intel Xeon).", "r²SCAN relaxation of the glass in the DFT code, 6 runs (115 atoms): 264 to 386 s each on 16 vCPUs (Intel Xeon).", "levels of the glass in the DFT code, once with HSE06 and twice with dielectric-dependent PBE0, 6 runs (115 atoms): 275 to 444 s each on 16 vCPUs (Intel Xeon).", "melt and quench of the insulator on the channel with PET-MAD, 10 runs (288 atoms): 692 to 4,522 s each on 16 vCPUs (AMD EPYC, Intel Xeon).", "r²SCAN relaxation of the stack in the DFT code, 10 runs (384 atoms): 198 to 765 s each on 16 vCPUs (Intel Xeon)."]}